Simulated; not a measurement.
{"formula": "RbLi2CeBr6", "space_group": "R-3", "property": "band gap", "method": {"name": "HSE06, without phonons or spin–orbit coupling", "program": "dft", "known_error": "We have no test on such magnets, and in our tests on 44 magnetic insulators of 3d metals HSE06 missed the measured gap by 0.7 eV on average."}, "notes": ["Coordinates of k are in the reciprocal axes of the conventional cell.", "The remaining notes are on the crystal's structure and ground state.", "r²SCAN+U can choose the wrong magnetic order, or give one to a crystal that really has none."], "caution": "Some of these results are doubtful; see the notes after them.", "values": {"band_gap_eV": 4.83, "gap_type": "direct", "valence_top_at": "zone-boundary point k = (0.5, 0, 0.5)", "conduction_bottom_at": "zone-boundary point k = (0.5, 0, 0.5)", "least_direct_gap_eV": 4.83, "sizes_of_the_largest_moments_within_atomic_spheres_μB": {"Ce": 0.99}}, "structure": {"cell": {"a": 7.091, "c": 24.856}, "sites": [["Rb", "3a", 0, 0, 0], ["Li", "6c", 0, 0, 0.1707], ["Ce", "3b", 0, 0, 0.5], ["Br", "18f", 0.0003, 0.3472, 0.4369]], "relaxed_in": "r²SCAN+U (U = 1 eV on Ce)", "starting_structure": "a calculated one from the Alexandria database"}, "ground_state": {"method": "r²SCAN+U", "program": "dft", "energy_above_hull_meV_per_atom": 31, "band_gap_eV": 2.14, "magnetic_order": "ferromagnetic", "kind_of_order_is_decided_in_this_method": false}, "notes_on_the_results": {"notes": ["Both edges belong to the majority spin.", "HSE06's state is the lower of two that were found with the d or f orbitals filled differently, by 124 meV per atom.", "The remaining notes are on the crystal's structure and ground state.", "The magnetic order is undecided, since the lowest states are too close to rank with confidence. The spins lie 7.1 Å or more apart and hardly couple, so they would be paramagnetic at all but the lowest temperatures."]}, "run_times": {"this_property": ["HSE06 single point with band energies, 2 runs (10 atoms, 25 k-points, bands at 3 k-points, spin-polarised): 2.5 to 3.5 min each on 16 vCPUs (AMD EPYC).", "PBEsol+U single point, 2 runs (10 atoms, 2×2×2 k-mesh, spin-polarised): 8 to 9 s each on 4 vCPUs (Intel Xeon).", "PBEsol+U search for the lowest filling of the orbitals (10 atoms, 2×2×2 k-mesh, spin-polarised, light settings): 17 s on 4 vCPUs (AMD EPYC).", "Together these used 97 vCPU-minutes."]}}